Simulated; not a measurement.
{"formula": "ScNi6Ge6", "space_group": "P6/mmm", "property": "Bader charges", "method": {"name": "r²SCAN, with Bader's analysis of the density", "program": "our DFT code", "known_error": "In our tests on over 100 crystals, our DFT code's and VASP's mean charges of an element differed by 0.01 e in the median, and by about 0.3 e at most, in perchlorates, where our DFT code's match a calculation with all the electrons."}, "notes": ["Sites are numbered by element in the order of the structure's list, and are given only where an element's atoms differ by 0.05 e or more.", "A Bader charge is not an oxidation state: in a salt it's usually smaller, and in an alloy it also counts how the atoms share the space.", "Our own script averages the atoms' charges, and gives any maximum of the density on a bond between two like atoms of a non-metal or metalloid to those atoms.", "Electrons between the atoms, as in an electride, count as an atom's unless the density has a maximum there."], "structure": {"cell": {"a": 10.13, "c": 7.74}, "sites": [["Sc", "1a", 0, 0, 0], ["Sc", "3g", 0.5, 0, 0.5], ["Ni", "12n", 0.25, 0, 0.2535], ["Ni", "12o", 0.25, 0.5, 0.2467], ["Ge", "2c", "1/3", "2/3", 0], ["Ge", "2d", "1/3", "2/3", 0.5], ["Ge", "2e", 0, 0, 0.3424], ["Ge", "6i", 0.5, 0, 0.1592], ["Ge", "6l", 0.1655, 0.331, 0], ["Ge", "6m", 0.1684, 0.3368, 0.5]], "relaxed_in": "r²SCAN", "starting_structure": "a measured one from the Crystallography Open Database"}, "values": {"mean_charges_e": {"Sc": 1.53, "Ni": -0.17, "Ge": -0.09}, "charges_of_unlike_sites_e": {"Ge1": 0.17, "Ge2": -0.34, "Ge3": -0.11, "Ge4": -0.1, "Ge5": -0.02, "Ge6": -0.13}, "mean_basin_volumes_Å3": {"Sc": 10.7, "Ni": 11.5, "Ge": 15.4}}, "ground_state": {"method": "r²SCAN", "program": "our DFT code", "energy_above_hull_meV_per_atom": 41, "magnetic_order": "none"}, "run_times": {"this_property": ["Our DFT code, r²SCAN single point with Bader charges (52 atoms, 175 k-points): 2.2 min on 16 vCPUs (Intel Xeon)."]}}